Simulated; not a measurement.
{"formula": "KSn(C2O4)F", "space_group": "P2_1/c", "property": "refractive index and optical absorption", "method": {"name": "r²SCAN+rVV10 by independent particles, moved to HSE06's gap, without excitons, local fields, phonons or spin–orbit coupling", "program": "dft", "known_error": "In our tests on 54 crystals with direct gaps over 1.2 eV, it missed the refractive index measured below the gap by 3% on average, while Abbe numbers were about a quarter too high, and absorption near the edge was often only half the measured."}, "notes": ["Local fields would lower the index and the absorption most for light polarised perpendicular to its layers. In our tests on four layered semiconductors, that index less the one within the layers was 0.2 to 0.6 too high, so a large birefringence may be half the real one, and a small one many times too small or of the wrong sign.", "The onsets share the error of HSE06's gap. In our tests on 150 semiconductors to which it gave 1 to 4 eV, HSE06 missed the measured gap by 0.3 eV on average, and was up to about 1 eV too narrow in ionic ones.", "Coordinates of k are in the reciprocal axes of the conventional cell.", "The remaining notes are on the crystal's structure and ground state.", "The gap in r²SCAN+rVV10 is typically 20 to 30% too narrow, by our tests."], "values": {"refractive_index_at_long_wavelengths": 1.76, "electronic_permittivity": 3.11, "refractive_index_at_589_nm": 1.81, "refractive_index_at_589_nm_by_polarisation": {"nearly perpendicular to the bc plane": 1.62, "at 7° from c": 1.79, "along b": 1.99}, "birefringence_at_long_wavelengths": 0.326, "birefringence_at_589_nm": 0.374, "abbe_number": 23, "onset_of_direct_absorption_at_1_per_μm_eV": 3.82, "onset_above_band_gap_eV": 0.13, "onset_of_direct_absorption_at_10_per_μm_eV": 4.0, "direct_absorption_at_589_nm_per_μm": 0, "efficiency_of_an_ideal_solar_cell_0.5_μm_thick_by_direct_absorption_percent": 0.2}, "structure": {"cell": {"a": 7.683, "b": 9.52, "c": 7.6, "beta": 112.05}, "sites": [["K", "4e", 0.1159, 0.3218, 0.416], ["Sn", "4e", 0.3512, 0.6839, 0.4534], ["C", "4e", 0.256, 0.517, 0.0513], ["C", "4e", 0.2929, 0.502, 0.8649], ["O", "4e", 0.2307, 0.0873, 0.6334], ["O", "4e", 0.2572, 0.6448, 0.1071], ["O", "4e", 0.3248, 0.1139, 0.3125], ["O", "4e", 0.2877, 0.6188, 0.7782], ["F", "4e", 0.0764, 0.627, 0.3664]], "relaxed_in": "r²SCAN+rVV10", "starting_structure": "a measured one from the Crystallography Open Database"}, "ground_state": {"method": "r²SCAN+rVV10", "program": "dft", "energy_above_hull_meV_per_atom": 126, "magnetic_order": "none"}, "notes_on_the_results": {"notes": ["Every transition is moved up by 0.89 eV, which makes the least direct gap 3.82 eV, as in HSE06. The band gap in HSE06 is 3.69 eV, and without phonons nothing is absorbed between the two.", "The transition across r²SCAN+rVV10's least direct gap, at a point near k = (0.33, 0, −0.2), is weak: its Kane energy 2|p|²/m is 0.29 eV, as a mean over polarisations. That is summed over the 2 transitions within about 0.03 eV of the lowest. The first transition at that point whose mean Kane energy is 1 eV or more lies 0.34 eV higher.", "Some polarisation reaches 1 per μm at 3.82 eV, and at 4.29 eV all of them do, a spread of 0.47 eV. The first polarisation lies along b and the last nearly perpendicular to the bc plane, 90° apart.", "Up to 11 eV, the mean ε₂, smoothed by 0.1 eV, has 7 peaks, of which the lowest in energy and the most prominent are 1.2 at 4.2 eV, 4.1 at 6.5 eV, 3.2 at 7.5 eV and 2.7 at 9.1 eV.", "The remaining notes are on the crystal's structure and ground state.", "Its volume ends 7% smaller than in the measured structure from which it began. The calculation leaves out thermal and zero-point expansion."]}, "run_times": {"this_property": ["HSE06 single point with band energies (36 atoms, 20 k-points, bands at 8 k-points): 69 s on 16 vCPUs (AMD EPYC).", "r²SCAN+rVV10 single point with independent-particle optics (36 atoms, 45 k-points, 233 bands, k·p interpolation between the k-points): 50 s on 16 vCPUs (AMD EPYC).", "r²SCAN+rVV10 single point with independent-particle optics (36 atoms, 45 k-points, 1 k-point for the optics, 57 empty bands): 27 s on 16 vCPUs (AMD EPYC).", "Together these used 39 vCPU-minutes."]}}